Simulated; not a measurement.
{"formula": "BaIn", "space_group": "Pmma", "property": "Bader charges", "method": {"name": "r²SCAN, with Bader's analysis of the density", "program": "our DFT code", "known_error": "In our tests on over 100 crystals, our DFT code's and VASP's mean charges of an element differed by 0.01 e in the median, and by about 0.3 e at most, in perchlorates, where our DFT code's match a calculation with all the electrons."}, "notes": ["A Bader charge is not an oxidation state: in a salt it's usually smaller, and in an alloy it also counts how the atoms share the space.", "Our own script averages the atoms' charges, and gives any maximum of the density on a bond between two like atoms of a non-metal or metalloid to those atoms.", "Electrons between the atoms, as in an electride, count as an atom's unless the density has a maximum there."], "structure": {"cell": {"a": 5.553, "b": 4.226, "c": 6.327}, "sites": [["Ba", "2e", 0.25, 0, 0.1967], ["In", "2f", 0.25, 0.5, 0.6571]], "relaxed_in": "r²SCAN", "starting_structure": "a calculated one from the Alexandria database"}, "values": {"mean_charges_e": {"Ba": 1.08, "In": -1.08}, "mean_basin_volumes_Å3": {"Ba": 30.9, "In": 43.3}}, "ground_state": {"method": "r²SCAN", "program": "our DFT code", "energy_above_hull_meV_per_atom": 28, "magnetic_order": "none"}, "notes_on_the_results": {"notes": ["The remaining notes are on the crystal's structure and ground state.", "The crystal lies 28 meV per atom above another structure of this formula, one from the Materials Project in space group Cmcm."]}, "run_times": {"this_property": ["Our DFT code, r²SCAN single point with Bader charges (4 atoms, 1,440 k-points): 30 s on 4 vCPUs (Intel Xeon)."]}}